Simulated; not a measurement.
{"formula": "Rb2CuMoSe4", "space_group": "Fddd", "property": "magnetic ground state among collinear orders", "method": {"name": "r²SCAN+rVV10", "program": "dft", "known_error": "On insulators without a U in our tests, it told rightly whether a magnet has a net moment or is an antiferromagnet in 124 of 135, missed measured ordered moments by 0.4 μB on average, and gave an order to 9 of 22 that really have none. Its competing phases and elements may have used any of our builds. Put on one zero, their energies agreed within 0.13 meV per atom in nine of ten, but about one magnetic run in fifty ended in another state."}, "notes": ["The moments are spins alone, and a site's is that within a sphere whose radius is about 0.4 of its atom's shortest bond."], "caution": "Some of these results are doubtful; see the notes after them.", "structure": {"origin_choice": 2, "cell": {"a": 5.674, "b": 13.857, "c": 24.027}, "sites": [["Rb", "16g", 0.125, 0.125, 0.4444], ["Cu", "8a", 0.125, 0.125, 0.125], ["Mo", "8b", 0.125, 0.125, 0.625], ["Se", "32h", 0.1197, 0.2756, 0.9316]], "relaxed_in": "r²SCAN+rVV10", "starting_structure": "a calculated one, made by putting other elements into a structure from the Materials Project or the Crystallography Open Database and relaxing it with the learned potential PET-OMat"}, "values": {"magnetic_order": "antiferromagnetic", "kind_of_order_is_decided_in_this_method": true, "net_moment_μB_per_formula_unit": 0.0, "site_moments_μB": {"Mo": [0.63, -0.63]}, "list_of_orders": [{"order": "the ground state's order (spins opposed in all of the Mo–Mo pairs at 5.67 Å, 3/4 at 7.08 Å and half at 7.49 Å)", "energy_meV_per_magnetic_atom": -7.3}, {"order": "spins opposed in all of the Mo–Mo pairs at 5.67 Å, 1/4 at 7.08 Å and half at 7.49 Å", "energy_meV_per_magnetic_atom": -5.0}, {"order": "parallel spins", "energy_meV_per_magnetic_atom": 0}, {"order": "spins opposed in none of the Mo–Mo pairs at 5.67 Å, half at 7.08 Å and none at 7.49 Å", "energy_meV_per_magnetic_atom": 3.6}]}, "ground_state": {"method": "r²SCAN+rVV10", "program": "dft", "energy_above_hull_meV_per_atom": 23}, "notes_on_the_results": {"notes": ["By their coarse meshes of k-points, the list's energies can be several meV off.", "Spins are opposed in all of the Mo–Mo pairs at 5.67 Å and in 3/4 at 7.08 Å. The spins form (111) layers 1.3 to 3.8 Å apart, two up and two down.", "This is the lowest state found from seven collinear starts. The list's distances and energies, per Mo, are from rougher runs with fewer k-points, on the structure relaxed from parallel spins. With the full k-points, and relaxed only where that promised a gain, this state lies 7.4 meV per Mo below parallel spins. Relaxing this order promised next to no gain, so its structure is the one to which the parallel start relaxed. The list leaves out further states, from +3.9 up.", "Calculated moments can open a gap as narrow as this crystal's in one that is really a metal, as r²SCAN's do in TaSe₂, though a real gap may also be wider."]}}